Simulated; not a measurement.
{"material": "amorphous ZrO₂", "defect": "interstitial Zn", "method": "These results are calculated by density functional theory, in the hybrid HSE06 unless a key names another functional. The film is modelled by 6 periodic cells, with no surface, which were chosen from 12 for a low energy and a wide gap. First the learned potential PET-MAD-S 1.6 quenched them from the melt at about 70 K/ps, with springs to keep hot anions from pairing. r²SCAN then aged each by keeping whichever of over 100 local disturbances lowered it, and r²SCAN+rVV10 relaxed it to zero stress. Plain r²SCAN then relaxed its atoms once more. Each site is a random hollow of a cell. The film only relaxes about the defect, and isn't melted or annealed with it, so an impurity that was there during growth may be bonded otherwise. The search can move the defect by a bond or more, and to another place at each charge. Our plane-wave PAW DFT code relaxed each charge at fixed volume and spin, first in r²SCAN (500 eV) from distorted starts and from the neighbouring charges' structures, and then in HSE06 (450 eV) from the best of those, at Γ. Spin–orbit coupling and zero-point motion are left out. Charged cells have Kumagai and Oba's correction, and vertical levels that of Gake et al., both in our own code, with the film's dielectric constants from perturbation theory in r²SCAN, at Γ in one to three of its cells.", "known_error": "In our tests, mostly on vacancies, H and main-group guests in oxides and nitrides, a site's thermodynamic level in HSE06 moved by 0.05 eV in VASP at the same structures (root mean square), by 0.2 in a cell four times as large, and by 0.2 with 60% more starts, which moved a mean of six sites by 0.1. Most hardly moved, and a few by 1 eV or more. Those starts moved HSE06's vertical levels by 0.4 eV, and formation energies in both HSE06 and r²SCAN by 0.2, apart from two sites in Si₃N₄. Where we compared them, HSE06's gaps of such cells lay from about 1.5 eV under measured ones (SiO₂ and AlN) to about 1 over (Nb₂O₅), so whether a level near an edge is in a real film's gap isn't settled.", "check_against_measurements": "In HSE06, eleven vertical levels in amorphous oxides were 0.9 eV from measured absorption, photoemission and detrapping energies (root mean square), which misses our bar of 0.6, though an absorption also has the attraction that these leave out. The error in a change was 1.2 eV, against 2.1 for predicting none. HSE06's thermodynamic levels in two silicate glasses failed against redox potentials in melts: under 80% of pairs were in order, and changes were worse than predicting none. A melt compensates each charge and these cells don't, and the errors follow the defect's charge, by about 1 eV for each unit.", "definitions": "A level is the Fermi level at which two relaxed charges are equal in energy, whatever barrier lies between them. A vertical level keeps the atoms of its first charge, and has no attraction between electron and hole. Each method's edges are its own highest filled and lowest empty levels of the same cell with nothing added. They can be tail states, and they and the film's own traps can lie on the miscoordinated atoms that a fast quench leaves. U is the level at which a charge gains an electron less that at which it loses one. It is given only at sites where every carrier is on or beside the defect, and the spin on the Zn changes in both steps with no bond between anions made or broken, so its mean needn't be the difference of the mean levels. A carrier counts as spread if under about half of it lies in a sphere of 15 atoms' volume. So small a cell can't hold a shallow, hydrogen-like state. A state with no unpaired electron is spin-restricted. Each method has its own state of each charge, which is the lowest that it found, except that one with a spread carrier has to be 0.7 eV lower to count, and one with a carrier trapped elsewhere 0.5 eV. Charges that weren't tried can be lower, as the film itself can trap further carriers. A bond is any contact within 0.45 Å of the covalent radii's sum that no third atom bridges at over 80°. Formation energies have the Fermi level at the method's own valence edge, and exchange atoms with hcp Zn. They leave out what the glass itself gained, where undoing the defect shows a gain. If the Zn held all the change, its formal valence would be the charge. An atom's spin or share is that in its Voronoi cell.", "charges_tried": ["+2", "+1", "0"], "site": "2 of 6", "place_angstrom": [6.0, 10.53, 10.57], "the_host_cells_atoms_by_number_of_bonds_in_r2scan": {"O": {"2": 3, "3": 43, "4": 26}, "Zr": {"5": 1, "6": 15, "7": 16, "8": 4}}, "structure_before_relaxing_made_from_the_r2scan_host": {"lattice_angstrom": [[10.861, 0.151, -0.11], [0.15, 10.76, 0.045], [-0.113, 0.045, 11.464]], "positions_angstrom": {"O1": [0.73, 4.31, 7.29], "O2": [6.19, 6.11, 2.67], "O3": [8.78, 1.59, 7.95], "O4": [4.35, 8.71, 2.46], "O5": [4.2, 3.57, 3.59], "O6": [9.13, 3.8, 9.23], "O7": [7.6, 9.47, 9.8], "O8": [1.07, 7.69, 3.89], "O9": [5.86, 8.81, 6.15], "O10": [7.68, 1.45, 10.52], "O11": [7.83, 4.8, 4.19], "O12": [6.76, 4.52, 10.33], "O13": [4.13, 9.44, 11.27], "O14": [4.54, 1.29, 11.32], "O15": [1.92, 7.58, 10.97], "O16": [0.41, 2.26, 9.18], "O17": [2.06, 2.89, 0.31], "O18": [6.11, 3.83, 1.19], "O19": [1.89, 5.22, 5.14], "O20": [6.24, 3.5, 5.52], "O21": [0.19, 0.56, 0.43], "O22": [4.6, 7.07, 7.99], "O23": [7.41, 7.14, 4.8], "O24": [0.77, 10.2, 3.79], "O25": [3.66, 10.44, 4.67], "O26": [0.07, 10.2, 6.84], "O27": [3.08, 10.4, 7.68], "O28": [3.69, 4.33, 6.91], "O29": [3.76, 1.9, 5.94], "O30": [10.2, -0.07, 9.42], "O31": [2.92, 2.02, 8.66], "O32": [1.68, 2.32, 4.25], "O33": [6.6, 6.89, 9.81], "O34": [0.8, 1.76, 6.66], "O35": [5.22, 6.02, 5.3], "O36": [10.17, 5.62, 4.28], "O37": [10.24, 1.79, 2.98], "O38": [8.07, 9.63, 7.39], "O39": [2.84, 6.3, 2.16], "O40": [9.06, 10.29, 1.9], "O41": [8.75, 6.04, 10.92], "O42": [6.71, 9.46, 3.83], "O43": [2.85, 5.44, 9.22], "O44": [2.15, 10.86, 10.16], "O45": [7.63, 2.49, 3.04], "O46": [9.8, 7.99, 6.16], "O47": [0.65, 5.04, 10.47], "O48": [8.58, 4.92, 1.79], "O49": [0.96, 8.74, 9.03], "O50": [7.55, 6.92, 7.42], "O51": [1.6, 6.89, 7.17], "O52": [6.26, 4.65, 7.89], "O53": [5.37, 1.07, 2.92], "O54": [9.03, 4.99, 6.86], "O55": [10.57, 6.73, 1.85], "O56": [10.1, 6.87, 8.51], "O57": [10.09, 3.06, 0.39], "O58": [6.09, 0.96, 6.67], "O59": [9.24, 8.35, 3.64], "O60": [0.41, 4.04, 2.4], "O61": [6.71, 10.44, 1.16], "O62": [7.72, 7.58, 1.28], "O63": [10.16, 8.82, 0.2], "O64": [8.83, 10.87, 4.72], "O65": [4.8, 6.33, 11.43], "O66": [9.67, 2.81, 5.3], "O67": [4.3, 3.73, 10.22], "O68": [3.55, 7.81, 4.91], "O69": [1.77, 8.99, 1.58], "O70": [2.76, 0.76, 2.15], "O71": [5.67, 1.89, 8.96], "O72": [5.43, 10.08, 8.53], "Zr73": [6.92, 5.76, 0.53], "Zr74": [5.48, 7.71, 4.08], "Zr75": [2.1, 3.29, 6.04], "Zr76": [3.45, 6.35, 6.39], "Zr77": [9.7, 1.86, 10.3], "Zr78": [2.2, 3.52, 9.95], "Zr79": [5.98, 2.73, 10.94], "Zr80": [10.01, 8.99, 7.95], "Zr81": [4.66, 10.47, 6.44], "Zr82": [8.51, 6.56, 3.11], "Zr83": [-0.11, 6.03, 6.3], "Zr84": [7.44, 0.43, 2.96], "Zr85": [0.94, 1.93, 1.68], "Zr86": [8.24, 5.58, 8.99], "Zr87": [4.92, 5.52, 9.45], "Zr88": [8.14, 9.26, 0.3], "Zr89": [8.09, 9.03, 5.37], "Zr90": [9.41, 3.56, 3.41], "Zr91": [4.7, 10.61, 1.38], "Zr92": [6.38, 8.25, 8.31], "Zr93": [7.22, 0.53, 8.55], "Zr94": [1.25, 6.65, 9.27], "Zr95": [5.25, 2.88, 7.09], "Zr96": [7.05, 5.39, 6.02], "Zr97": [2.51, 9.1, 3.61], "Zr98": [10.63, 8.91, 2.32], "Zr99": [10.33, 5.08, 0.46], "Zr100": [10.6, 0.93, 4.9], "Zr101": [3.9, 0.38, 9.58], "Zr102": [9.94, 3.18, 7.4], "Zr103": [0.9, 9.53, 11.03], "Zr104": [3.56, 7.54, 0.77], "Zr105": [1.12, 0.43, 8.23], "Zr106": [6.09, 3.96, 3.24], "Zr107": [1.28, 5.77, 3.23], "Zr108": [3.61, 1.68, 3.81], "Zn109": [6.0, 10.53, 10.57]}}, "gap_in_hse06_ev": 5.35, "gap_in_r2scan_ev": 4.2, "levels": [{"charges": "+2/+1", "above_valence_edge_in_hse06_ev": 4.45, "below_conduction_edge_in_hse06_ev": 0.9, "above_valence_edge_in_r2scan_ev": 3.6}, {"charges": "+1/0", "above_valence_edge_in_hse06_ev": 3.77, "below_conduction_edge_in_hse06_ev": 1.58, "above_valence_edge_in_r2scan_ev": 2.88}, {"charges": "+2/0", "above_valence_edge_in_hse06_ev": 4.11, "below_conduction_edge_in_hse06_ev": 1.24, "above_valence_edge_in_r2scan_ev": 3.24}], "vertical_levels": [{"from_charge": "+1", "to_charge": "+2", "above_valence_edge_in_hse06_ev": 2.52, "below_conduction_edge_in_hse06_ev": 2.83}, {"from_charge": "+1", "to_charge": "0", "above_valence_edge_in_hse06_ev": 4.91, "below_conduction_edge_in_hse06_ev": 0.44}, {"from_charge": "0", "to_charge": "+1", "above_valence_edge_in_hse06_ev": 2.39, "below_conduction_edge_in_hse06_ev": 2.96}], "u_by_charge_in_hse06_ev": {"+1": -0.68}, "states_in_hse06": [{"charge": "+2", "unpaired_electrons": 0, "lowest_of_the_charges_tried_at_fermi_levels": "below 4.11 eV", "formation_energy_in_r2scan_ev": -3.65, "correction_included_in_hse06_ev": 0.56, "bonds_of_the_added_Zn": "O at 1.91, O at 1.99, O at 2.07, O at 2.11, O at 2.23 Å", "unpaired_electrons_tried_in_either_method": [0], "starts": {"HSE06": 1, "r²SCAN": 9}, "largest_force_ev_per_angstrom": 0.033, "relaxed_positions_of_atoms_that_moved_over_0.15_angstrom": {"O2": [6.37, 6.2, 2.64], "O5": [4.36, 3.59, 3.53], "O7": [7.2, 9.45, 9.86], "O13": [4.28, 9.37, 11.29], "O16": [0.33, 2.07, 9.15], "O26": [-0.07, 10.24, 6.95], "O27": [3.07, 10.47, 7.54], "O30": [9.59, -0.33, 9.89], "O32": [1.84, 2.59, 4.25], "O37": [10.39, 1.78, 3.05], "O39": [2.75, 6.17, 2.11], "O49": [0.81, 8.89, 9.06], "O62": [7.55, 7.84, 0.77], "O63": [10.25, 8.69, 0.39], "O65": [4.82, 6.47, 11.43], "Zr82": [8.62, 6.48, 3.21], "Zr88": [8.45, 9.63, 0.13], "Zr92": [6.31, 8.25, 8.16], "Zr104": [3.41, 7.51, 0.87], "Zn109": [5.9, 8.39, 11.08]}}, {"charge": "+1", "unpaired_electrons": 1, "carriers": "on or beside the defect", "formation_energy_in_r2scan_ev": -0.05, "correction_included_in_hse06_ev": 0.24, "bonds_of_the_added_Zn": "O at 1.92, O at 2.02, O at 2.27, Zr at 2.77 Å", "atoms_with_most_spin": [{"atom": "Zn109", "spin": 0.39}, {"atom": "Zr88", "spin": 0.21, "from_the_added_atom_angstrom": 2.8, "bonds": "O at 2.04, O at 2.06, O at 2.08, O at 2.10, O at 2.11, Zn at 2.77 Å"}], "unpaired_electrons_tried_in_either_method": [1], "starts": {"HSE06": 1, "r²SCAN": 17}, "largest_force_ev_per_angstrom": 0.021, "relaxed_positions_of_atoms_that_moved_over_0.15_angstrom": {"O7": [8.24, 9.5, 9.66], "O9": [5.63, 8.83, 6.08], "O26": [-0.06, 10.25, 6.95], "O30": [10.36, 0.02, 9.45], "O32": [1.76, 2.5, 4.23], "O33": [6.49, 7.03, 9.64], "O38": [7.92, 9.63, 7.27], "O58": [5.98, 0.9, 6.78], "O62": [7.9, 7.57, 1.36], "O65": [4.83, 6.48, 11.42], "O72": [5.59, 9.92, 8.94], "Zr80": [9.84, 9.05, 8.18], "Zr81": [4.55, 10.56, 6.31], "Zr89": [8.25, 9.0, 5.32], "Zr92": [6.24, 8.2, 7.94], "Zr104": [3.43, 7.48, 0.89], "Zn109": [5.69, 8.49, 10.78]}}, {"charge": "0", "unpaired_electrons": 0, "carriers": "on or beside the defect", "lowest_of_the_charges_tried_at_fermi_levels": "above 4.11 eV", "formation_energy_in_r2scan_ev": 2.83, "bonds_of_the_added_Zn": "O at 1.93, Zr at 2.75, Zr at 2.78 Å", "unpaired_electrons_tried_in_either_method": [0, 2], "starts": {"HSE06": 2, "r²SCAN": 31}, "largest_force_ev_per_angstrom": 0.03, "relaxed_positions_of_atoms_that_moved_over_0.15_angstrom": {"O5": [4.34, 3.57, 3.5], "O7": [8.14, 9.34, 9.55], "O13": [3.81, 9.35, 11.51], "O26": [-0.06, 10.22, 6.94], "O31": [2.91, 2.18, 8.55], "O32": [1.81, 2.61, 4.28], "O33": [6.66, 6.74, 9.7], "O38": [7.99, 9.71, 7.27], "O39": [2.79, 6.1, 2.23], "Zr80": [9.85, 9.01, 8.17], "Zr100": [10.48, 0.86, 4.98], "Zr101": [3.89, 0.63, 9.39], "Zr104": [3.4, 7.41, 0.95], "Zr107": [1.21, 5.71, 3.35], "Zn109": [5.49, 8.67, 10.85]}}]}